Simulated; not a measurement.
{"formula": "LaInGe", "space_group": "Cmcm", "property": "optical response and colour of a metal", "method": {"name": "r²SCAN", "program": "dft", "known_error": "In our tests on 21 metals, its reflectance near 633 nm missed the measured one by 4 percentage points in the median, but by 19 to 28 in copper, TiN and AuAl₂, and in an earlier test by 38 in VN."}, "notes": ["The spectrum is that of independent particles, without local fields or spin–orbit coupling. The free electrons' damping isn't calculated, but taken as 0.1 eV. The transitions between bands are smeared by 0.1 eV, and their lifetimes, which would smooth peaks and dips, are left out.", "A reflectance is a flat surface's at normal incidence, and the colour is that of its mirror reflection in daylight. They and ε are means over polarisations. The film is free-standing and has that mean ε, and the sunlight is AM1.5G. The sphere is far smaller than the wavelength, and a value for a range is a mean over photon energy.", "r²SCAN misplaces the f levels of La, so the transitions from or to them are unreliable.", "The lowest plasmon is taken as the first energy at which ε₁ rises through zero with an ε₂ under 2, or under 5 if that zero is sharp. The strongest peak of energy loss can lie far higher. Over 8 eV ε₁ often grazes zero, so the plasmon can be many eV wide, and another zero could have counted. Its energy hasn't been tested against measurement."], "values": {"unscreened_plasma_energy_of_free_electrons_eV": 3.34, "least_unscreened_plasma_energy_over_polarisations_eV": 2.64, "polarisation_of_plasmon_and_onset": "along a", "lowest_plasmon_eV": 12.32, "interband_onset_eV": null, "reflectance_percent": {"450 nm": 59, "550 nm": 60, "633 nm": 57, "650 nm": 57}, "permittivity_at_633_nm": {"ε1": 0.22, "ε2": 25}, "interband_ε2": {"0.5 eV": 60, "0.75 eV": 39, "1 eV": 34, "1.25 eV": 30, "1.5 eV": 31, "2 eV": 24, "3 eV": 14, "5 eV": 7.7}, "colour_CIELAB": {"L*": 81, "a*": -3, "b*": 0, "C*": 3}, "sunlight_absorbed_by_an_opaque_piece_percent": 41, "daylight_through_a_10_nm_film_percent": 18, "width_of_hyperbolic_range_eV": 0.0, "absorption_of_a_small_sphere_in_water_um2_per_um3": {"400 to 700 nm": 13, "700 to 1350 nm": 4.0}, "mean_interband_ε2_from_800_to_2500_nm": 36}, "structure": {"cell": {"a": 4.499, "b": 11.034, "c": 6.239}, "sites": [["La", "4c", 0, 0.3153, 0.25], ["In", "4a", 0, 0, 0], ["Ge", "4c", 0, 0.6148, 0.25]], "relaxed_in": "r²SCAN", "starting_structure": "a calculated one from the Alexandria database"}, "ground_state": {"method": "r²SCAN", "program": "dft", "energy_above_hull_meV_per_atom": 46, "magnetic_order": "none"}, "notes_on_the_results": {"notes": ["The free electrons' plasma energy is 3.34 eV (3.7 along a, 2.6 along b and 3.6 along c). The plasmon is given for light polarised along a, where the crystal conducts best. With the transitions between bands, the lowest plasmon lies at 12.32 eV, where that polarisation's ε₁ rises through zero and ε₂, with the free electrons' part, is 0.38.", "For light polarised along a, the ε₂ of the transitions between bands is already over 1 at 0.3 eV, the lowest energy that is looked at, so no onset is given. A clear window, in which it stays under 1 just above the plasmon, is looked for only where the plasmon lies under 5 eV.", "At 633 nm, by axis, ε is −4.1 + 24i along a, 11 + 19i along b and −6.2 + 31i along c. Depending on the polarisation, it reflects 60% along a, 48% along b and 64% along c, a contrast of 16 points.", "The absorption of a small sphere of it in water has no strong, clear peak between 0.5 and 5 eV, but rises to 70 μm² per μm³ by 5 eV. The sphere's plasmon needs ε₁ near −3.5 and a small ε₂.", "From 0.54 eV to 2.95 eV, ε₁ is negative for one polarisation and positive for another. But to count as hyperbolic it has to be larger in size than ε₂ in both, and no such range is 0.05 eV wide. Within that stretch it comes nearest at 2.26 eV, where ε is −5.7 + 25i along a, 10 + 24i along b and −10 + 24i along c."]}, "run_times": {"this_property": ["r²SCAN single point with independent-particle optics (6 atoms, 384 k-points, 107 bands, k·p interpolation between the k-points): 80 s on 4 vCPUs (AMD EPYC)."]}}